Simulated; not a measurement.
{"material": "amorphous SiO₂/largely crystalline HfO₂ with an oxide layer of 75% Sc and 25% In", "family": "dipole layers between amorphous silica and largely crystalline hafnia", "design": {"dopant": "Sc", "codopant": "In", "share": 25}, "added_cations_1e14_per_cm2": {"In": 1.81, "Sc": 5.44}, "method": "Learned potentials made this structure. NEP89 quenched the two films, and PET-MAD relaxed them, and then, with every mass set to 25 u, melted the middle of the stack at 5000 K, held it at 3200 K for 4.5 ps, cooled it to 1400 K in 9 ps and then to 100 K, and relaxed it. r²SCAN at 500 eV (PAW, Γ point, dipole correction) then relaxed it for up to 12 steps, towards 0.12 eV/Å. Atoms tagged 0 stayed where the potentials put them, and those tagged 2 moved as one body. The undoped stacks' and crystalline oxides' values were calculated beforehand in the DFT code, with the same PAW files. A threshold shift is the vacuum step of a blank, which is the same stack with a layer of HfO₂, less this stack's.", "check_against_measurements": "This method missed its check: for six elements, differences between mean shifts were 0.32 V off, where 0.25 was allowed and predicting no change gives 0.44. That supports a large change's direction, and not its size. The other quantities are unchecked. No measured shift was compared for In. Measured with Sc alone, in other stacks: −0.05 V for a whole film of its oxide, with fixed charge taken out (Adachi et al., ECS Transactions 11(4), 157, 2007).", "limits": "There is no silicon channel, gate metal or fixed charge, and the layer was put at the interface by hand. The potentials have no explicit long-range electrostatics. PET-MAD's energies favour large dipoles more than r²SCAN's do, so it probably exaggerates differences between layers. The slab's free faces can set its gap. The melt's height is fixed by an assumed volume for each oxide, which the added thickness mostly repeats.", "note": "This is one small glass. Its step scatters from glass to glass by 0.6 to 1.2 V, depending on the layer, so only the mean of many is a prediction. A state's shares are as the DFT code divides it among the atoms, and another division would give other shares.", "zero_of_the_shifts": "The blank only adds HfO₂ to HfO₂, which should shift nothing, yet its vacuum step lies 0.26 ± 0.05 V from that of the stack with no layer, for an unknown cause. So the zero of these shifts is unsure by about that much, and those from the blank were mostly more negative than the measured ones. This layer's mean shift is negative from the blank and positive from the stack with no layer, so the calculation doesn't show which way it moves a threshold.", "threshold_shift_of_all_cells_V": {"mean": -0.006, "standard_error": 0.071, "cells": 124, "mean_from_the_stack_with_no_layer": 0.261}, "r2SCAN": {"vacuum_step_hafnia_less_silica_eV": -0.852, "slab_gap_eV": 3.36, "highest_filled_state_shares": {"O": 0.96, "Si": 0.0, "Hf": 0.04, "Sc": 0.0, "In": 0.0}, "lowest_empty_state_shares": {"O": 0.52, "Si": 0.01, "Hf": 0.11, "Sc": 0.05, "In": 0.31}, "threshold_shift_V": -0.099, "largest_force_left_eV_per_angstrom": 0.107, "dopants": {"In": {"effective_coordination_number": 4.92, "oxygen_bond_angstrom": 2.181, "share_of_its_oxygens_on_Si": 0.22, "share_of_its_oxygens_on_Hf": 0.89}, "Sc": {"effective_coordination_number": 4.72, "oxygen_bond_angstrom": 2.059, "share_of_its_oxygens_on_Si": 0.33, "share_of_its_oxygens_on_Hf": 0.79}}, "Si_O_Si_bridges": 42, "oxygens_on_one_Si": 12, "O_O_bonds": 0}, "structure_from_the_learned_potentials": {"cell_angstrom": [10.5, 10.5, 29.0], "elements": "O O O O Si O O Si O O O Si O O Si O O Si O O O O O O O O O O Si O Si O Si O O Si O Si O O O O Si O Si O O Si O O Si Si Si O O Si O O O O O Si Si O Si Si O Si Si Si O O O O O O O O O O Hf Hf Hf Hf Hf O Hf O O Hf Hf O O O O O O O O Hf O O O Hf Hf O Hf O O Hf Hf O Hf O O Hf O O O O O O Hf O O Hf Hf Hf O O Hf Hf Hf O Hf O O O O O O O O O O O O Sc In O Sc O Sc O O O Sc In O O Sc O O Sc", "tags": "01000010101100001000110010110110011101110110101010101000111111100011011021212121222121112212122222112212122111122221211112211211211122221111122111111111111111111111", "positions_angstrom": [[1.927, 1.31, 7.767], [8.274, 9.389, 12.526], [3.949, 4.829, 5.996], [0.362, 1.265, 5.646], [1.901, 1.433, 6.135], [4.692, 8.739, 5.512], [6.752, 6.876, 12.292], [2.369, 4.428, 6.126], [0.78, 2.086, 12.879], [0.579, 6.617, 7.57], [0.703, 10.214, 11.806], [7.479, 5.988, 11.128], [9.398, 4.539, 7.347], [5.057, 4.369, 8.197], [8.849, 8.543, 6.192], [2.846, 0.21, 5.62], [3.542, 1.123, 14.438], [0.757, 1.27, 8.884], [10.086, 7.746, 5.471], [2.122, 8.178, 5.991], [9.136, 1.162, 11.462], [9.404, 6.191, 13.983], [7.41, 8.107, 5.559], [7.438, 3.297, 8.573], [5.376, 2.651, 10.145], [5.612, 6.641, 6.806], [4.726, 7.94, 9.694], [2.468, 8.566, 10.87], [5.364, 5.053, 6.766], [2.575, 6.171, 9.993], [5.329, 1.161, 10.724], [6.166, 9.104, 7.63], [8.04, 3.655, 7.095], [2.213, 4.048, 11.549], [0.292, 4.995, 9.708], [8.938, 8.202, 9.395], [9.86, 1.13, 8.079], [0.235, 1.299, 11.613], [3.72, 9.364, 13.234], [0.744, 2.076, 10.26], [2.357, 2.89, 5.573], [8.222, 9.582, 9.904], [8.512, 4.856, 13.632], [6.804, 4.389, 6.285], [1.477, 5.284, 10.846], [1.598, 4.3, 7.582], [5.28, 7.227, 14.6], [5.981, 8.136, 6.323], [6.703, 0.674, 11.366], [1.528, 5.65, 5.372], [4.447, 0.267, 13.406], [9.491, 1.085, 6.492], [6.089, 3.844, 9.331], [8.904, 10.156, 6.04], [3.611, 9.394, 7.818], [0.962, 7.053, 6.053], [4.303, 1.222, 12.026], [10.392, 8.15, 10.133], [8.178, 6.887, 9.986], [1.074, 10.226, 9.31], [6.363, 5.049, 10.387], [8.108, 10.421, 11.289], [3.51, 7.333, 10.64], [8.875, 8.168, 7.766], [4.966, 9.235, 8.709], [0.256, 5.11, 8.085], [4.08, 6.697, 12.001], [0.464, 6.539, 13.615], [3.306, 9.262, 6.219], [1.054, 9.214, 10.528], [4.993, 0.093, 9.582], [8.444, 2.309, 6.272], [2.548, 6.613, 23.566], [10.44, 3.294, 16.54], [2.544, 1.364, 23.569], [9.777, 2.728, 19.472], [6.046, 9.053, 23.625], [9.518, 0.259, 19.947], [4.293, 1.403, 21.615], [2.811, 8.675, 16.181], [9.547, 5.242, 22.095], [4.297, 2.656, 23.199], [0.798, 7.905, 23.197], [10.465, 2.114, 14.843], [7.795, 7.906, 23.197], [2.563, 0.072, 19.965], [0.937, 6.458, 19.482], [4.035, 0.683, 17.764], [7.796, 1.406, 21.614], [0.797, 2.655, 23.198], [0.798, 1.396, 19.478], [2.547, 9.054, 23.629], [2.652, 5.519, 19.857], [0.798, 4.127, 21.809], [0.792, 1.404, 21.613], [2.547, 3.805, 23.627], [9.545, 6.61, 23.567], [7.794, 6.655, 21.612], [6.029, 0.506, 19.922], [2.462, 9.549, 18.059], [6.045, 6.612, 23.567], [9.547, 3.801, 23.62], [1.156, 0.514, 17.743], [2.549, 10.492, 22.1], [7.03, 0.457, 15.765], [6.046, 1.363, 23.569], [6.046, 5.242, 22.096], [8.751, 0.964, 14.914], [8.015, 5.567, 17.62], [5.934, 9.589, 18.449], [4.028, 1.657, 19.568], [7.796, 9.379, 21.809], [6.046, 10.492, 22.099], [9.547, 9.05, 23.62], [6.047, 3.804, 23.624], [8.023, 1.512, 19.373], [4.294, 6.653, 21.61], [8.353, 4.92, 11.992], [4.268, 8.436, 18.401], [2.37, 2.685, 19.498], [7.771, 3.018, 18.005], [4.296, 4.126, 21.81], [4.296, 7.904, 23.197], [5.772, 9.378, 16.432], [7.168, 8.225, 19.029], [7.797, 2.656, 23.198], [4.303, 4.907, 18.784], [7.614, 6.406, 19.401], [4.296, 9.377, 21.81], [3.244, 4.032, 17.093], [1.524, 4.548, 16.201], [5.201, 5.758, 13.323], [9.548, 10.492, 22.097], [0.8, 9.378, 21.81], [2.547, 5.241, 22.097], [7.796, 4.128, 21.808], [5.981, 2.286, 15.905], [9.522, 5.648, 19.886], [5.103, 3.145, 18.847], [1.22, 8.203, 18.797], [7.953, 8.989, 15.093], [9.547, 1.36, 23.57], [0.796, 6.653, 21.612], [5.205, 5.798, 17.21], [7.038, 4.929, 14.395], [0.578, 8.152, 13.861], [9.31, 3.558, 14.068], [2.131, 9.367, 14.445], [3.89, 2.207, 16.204], [1.45, 5.813, 14.681], [2.805, 2.977, 13.075], [0.796, 6.159, 12.072], [6.689, 8.528, 13.703], [0.665, 5.457, 17.778], [7.501, 0.35, 17.743], [4.198, 4.164, 13.805], [4.619, 7.715, 16.463], [6.704, 4.232, 16.549], [0.677, 0.154, 14.798], [5.967, 10.499, 13.918], [9.55, 9.607, 14.152], [5.984, 5.435, 19.926], [1.922, 2.946, 14.997], [9.46, 4.159, 18.128]]}, "structure_after_r2SCAN": {"cell_angstrom": [10.5, 10.5, 29.0], "elements": "O O O O Si O O Si O O O Si O O Si O O Si O O O O O O O O O O Si O Si O Si O O Si O Si O O O O Si O Si O O Si O O Si Si Si O O Si O O O O O Si Si O Si Si O Si Si Si O O O O O O O O O O Hf Hf Hf Hf Hf O Hf O O Hf Hf O O O O O O O O Hf O O O Hf Hf O Hf O O Hf Hf O Hf O O Hf O O O O O O Hf O O Hf Hf Hf O O Hf Hf Hf O Hf O O O O O O O O O O O O Sc In O Sc O Sc O O O Sc In O O Sc O O Sc", "tags": "01000010101100001000110010110110011101110110101010101000111111100011011021212121222121112212122222112212122111122221211112211211211122221111122111111111111111111111", "positions_angstrom": [[1.927, 1.31, 7.767], [8.233, 9.424, 12.485], [3.949, 4.829, 5.996], [0.362, 1.265, 5.646], [1.901, 1.433, 6.135], [4.692, 8.739, 5.512], [6.722, 6.923, 12.248], [2.369, 4.428, 6.126], [0.803, 2.136, 12.862], [0.579, 6.617, 7.57], [0.818, 10.258, 11.807], [7.469, 6.036, 11.102], [9.398, 4.539, 7.347], [5.057, 4.369, 8.197], [8.849, 8.543, 6.192], [2.846, 0.21, 5.62], [3.465, 1.137, 14.291], [0.757, 1.27, 8.884], [10.086, 7.746, 5.471], [2.122, 8.178, 5.991], [9.2, 1.147, 11.446], [9.455, 6.211, 13.962], [7.41, 8.107, 5.559], [7.438, 3.297, 8.573], [5.355, 2.682, 10.102], [5.612, 6.641, 6.806], [4.739, 7.943, 9.69], [2.476, 8.563, 10.853], [5.364, 5.053, 6.766], [2.563, 6.199, 9.912], [5.346, 1.197, 10.664], [6.166, 9.104, 7.63], [8.04, 3.655, 7.095], [2.227, 4.089, 11.478], [0.269, 5.002, 9.698], [8.934, 8.236, 9.391], [9.86, 1.13, 8.079], [0.287, 1.323, 11.607], [3.847, 9.367, 13.148], [0.79, 2.088, 10.248], [2.357, 2.89, 5.573], [8.219, 9.627, 9.862], [8.544, 4.9, 13.574], [6.804, 4.389, 6.285], [1.478, 5.321, 10.793], [1.598, 4.3, 7.582], [5.253, 7.277, 14.539], [5.981, 8.136, 6.323], [6.747, 0.776, 11.286], [1.528, 5.65, 5.372], [4.452, 0.327, 13.3], [9.491, 1.085, 6.492], [6.098, 3.865, 9.322], [8.904, 10.156, 6.04], [3.611, 9.394, 7.818], [0.962, 7.053, 6.053], [4.285, 1.252, 11.92], [10.373, 8.188, 10.162], [8.155, 6.928, 9.952], [1.057, 10.221, 9.294], [6.372, 5.065, 10.374], [8.118, 10.46, 11.253], [3.509, 7.326, 10.606], [8.875, 8.168, 7.766], [4.966, 9.235, 8.709], [0.256, 5.11, 8.085], [4.055, 6.658, 11.955], [0.48, 6.618, 13.531], [3.306, 9.262, 6.219], [1.068, 9.226, 10.525], [5.016, 0.099, 9.556], [8.444, 2.309, 6.272], [2.468, 6.941, 23.358], [10.441, 3.467, 16.452], [2.464, 1.692, 23.361], [9.698, 3.04, 19.306], [5.965, 9.381, 23.417], [9.46, 0.567, 19.728], [4.212, 1.731, 21.407], [2.718, 8.889, 16.001], [9.466, 5.57, 21.886], [4.216, 2.985, 22.991], [0.717, 8.233, 22.988], [10.475, 2.172, 14.838], [7.714, 8.234, 22.988], [2.461, 0.373, 19.748], [0.849, 6.766, 19.276], [3.972, 0.923, 17.569], [7.715, 1.734, 21.406], [0.716, 2.983, 22.989], [0.738, 1.74, 19.27], [2.466, 9.382, 23.42], [2.56, 5.839, 19.667], [0.717, 4.455, 21.6], [0.712, 1.733, 21.405], [2.466, 4.133, 23.418], [9.464, 6.938, 23.359], [7.713, 6.984, 21.404], [5.936, 0.765, 19.736], [2.356, 9.839, 17.84], [5.964, 6.94, 23.358], [9.466, 4.129, 23.412], [1.09, 0.86, 17.517], [2.468, 10.82, 21.892], [6.973, 0.652, 15.626], [5.965, 1.692, 23.361], [5.965, 5.57, 21.888], [8.749, 1.045, 14.844], [7.914, 5.803, 17.443], [5.822, 9.84, 18.268], [3.979, 1.918, 19.362], [7.715, 9.707, 21.601], [5.966, 10.82, 21.891], [9.466, 9.378, 23.412], [5.966, 4.132, 23.415], [7.945, 1.776, 19.183], [4.213, 6.982, 21.402], [8.389, 4.995, 11.94], [4.144, 8.715, 18.236], [2.345, 2.998, 19.3], [7.752, 3.235, 17.769], [4.215, 4.455, 21.601], [4.215, 8.232, 22.988], [5.671, 9.59, 16.255], [7.072, 8.481, 18.804], [7.716, 2.985, 22.989], [4.218, 5.124, 18.669], [7.532, 6.677, 19.2], [4.216, 9.705, 21.602], [3.232, 4.237, 16.957], [1.511, 4.705, 16.099], [5.212, 5.788, 13.294], [9.467, 10.82, 21.889], [0.719, 9.706, 21.602], [2.466, 5.57, 21.888], [7.715, 4.456, 21.6], [5.919, 2.448, 15.751], [9.448, 5.95, 19.673], [5.11, 3.389, 18.716], [1.104, 8.511, 18.579], [7.864, 9.081, 15.031], [9.466, 1.688, 23.361], [0.715, 6.981, 21.404], [5.094, 6.037, 17.112], [7.055, 4.994, 14.298], [0.545, 8.232, 13.737], [9.326, 3.583, 13.981], [2.105, 9.502, 14.22], [3.834, 2.399, 15.984], [1.536, 5.935, 14.554], [2.805, 3.033, 13.001], [0.8, 6.212, 11.997], [6.598, 8.626, 13.654], [0.626, 5.726, 17.58], [7.407, 0.578, 17.59], [4.254, 4.141, 13.779], [4.504, 7.93, 16.329], [6.592, 4.426, 16.443], [0.644, 0.211, 14.719], [5.984, 10.67, 13.789], [9.491, 9.654, 14.139], [5.909, 5.718, 19.746], [1.943, 3.046, 14.931], [9.401, 4.447, 17.94]]}, "run_times": ["melt and quench of 2 cells with the learned potential PET-MAD, 64 runs (164 atoms): 2,433 to 5,319 s each on 4 vCPUs (AMD EPYC, Intel Xeon).", "r²SCAN relaxation, 126 runs (164 atoms): 102 to 1,076 s each on 16 vCPUs (AMD EPYC, Intel Xeon).", "HSE06 single point, 4 runs (164 atoms): 652 to 1,494 s each on 16 vCPUs (AMD EPYC, Intel Xeon)."]}